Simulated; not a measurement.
{"formula": "UTe2Br2", "space_group": "C2/m", "property": "band gap", "method": {"name": "HSE06, without phonons or spin–orbit coupling", "program": "dft", "known_error": "We have no test on such magnets, and in our tests on four magnetic dioxides of actinides HSE06 missed the measured gap by 0.3 eV on average."}, "notes": ["Whether the gap is direct is judged in the zone of the magnetic cell, which is twice as large as the crystal's primitive cell and folds its bands.", "Spin–orbit coupling, which is left out, splits a partly filled f shell, and may change this gap markedly.", "The remaining notes are on the crystal's structure and ground state.", "A partly filled 5f shell has several states in r²SCAN, and a calculation can end in one that is up to 0.1 eV per atom above the lowest, with another gap and another ranking of the magnetic orders.", "The ground state's moments on uranium are the spins alone, without the orbital moments that spin–orbit coupling brings. The real moments on uranium, and their order, may be quite different, or they may vanish.", "r²SCAN puts the filled 5f levels of uranium too high and the empty ones too low, so the real gap may be much wider than r²SCAN's, as it was by 1.5 to 2 eV in our tests of three dioxides.", "r²SCAN+rVV10 can choose the wrong magnetic order, or give one to a crystal that really has none."], "values": {"band_gap_eV": 0.9, "gap_type": "indirect", "least_direct_gap_eV": 1.04, "band_gap_with_spin_orbit_eV": null}, "structure": {"cell": {"a": 7.239, "b": 13.854, "c": 7.379, "beta": 113.2}, "sites": [["U", "4g", 0, 0.1501, 0], ["Te", "4i", 0.1371, 0, 0.3545], ["Te", "4i", 0.3589, 0, 0.1319], ["Br", "8j", 0.2159, 0.2135, 0.7521]], "relaxed_in": "r²SCAN+rVV10", "starting_structure": "a calculated one, made by putting other elements into a structure from the Materials Project or the Crystallography Open Database and relaxing it with the learned potential PET-OMat"}, "ground_state": {"method": "r²SCAN+rVV10", "program": "dft", "energy_above_hull_meV_per_atom": 22, "band_gap_eV": 0.55, "band_gap_with_spin_orbit_eV": 0.51, "magnetic_order": "antiferromagnetic"}, "notes_on_the_results": {"notes": ["HSE06 with spin–orbit coupling isn't set up here for magnets. The change that the coupling makes in r²SCAN+rVV10 would leave a gap of 0.86 eV, but what it does to this partly filled shell there needn't hold in HSE06."]}, "run_times": {"this_property": ["HSE06 single point with band energies, 2 runs (20 atoms, 12 k-points, bands at 7 k-points, spin-polarised): 12 min each on 32 vCPUs (Intel Xeon).", "PBEsol+U single point, 2 runs (20 atoms, 4 k-points, spin-polarised): 33 to 52 s each on 4 vCPUs (Intel Xeon).", "PBEsol+U search for the lowest filling of the orbitals (20 atoms, 4 k-points, spin-polarised, light settings): 2.1 min on 4 vCPUs (Intel Xeon).", "Together these used 13 vCPU-hours."]}}